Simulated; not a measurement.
{"formula": "LaP3O9", "space_group": "C222_1", "property": "electronic permittivity and Born charges", "method": {"name": "HSE06 perturbation theory, with the ions held, on the structure from r²SCAN", "program": "dft", "known_error": "In our tests of HSE06 on 19 crystals without moments, the electronic permittivity was typically 2% from the measured one, and at worst 35% too low."}, "notes": ["The indices and the reflectance, at normal incidence, hold well below the gap and above the vibrations, and the polarisability is by Clausius and Mossotti's relation. A single permittivity is a mean over directions, and the single index and the reflectance follow from the mean electronic permittivity. The principal indices are listed lowest first, and the birefringence is their spread.", "Tensors have x along a and y in the plane of a and b, and a Born tensor is that of the atom at its site's listed position, with a row for each direction of the field. An element's sites are numbered in the structure's order.", "The structure's stability wasn't tested in HSE06.", "The remaining notes are on the crystal's structure and ground state.", "The gap in r²SCAN is typically 20 to 30% too narrow, by our tests."], "caution": "The crystal's structure or ground state is in some doubt; see the notes after the results.", "values": {"electronic_permittivity": 2.57, "refractive_index": 1.6, "principal_refractive_indices": [1.572, 1.611, 1.623], "birefringence": 0.051, "reflectance_below_the_gap": 0.054, "electronic_polarisability_Å3_per_formula_unit": 14.9, "electronic_permittivity_tensor": [[2.63, 0, 0], [0, 2.6, 0], [0, 0, 2.47]], "born_charges_e": [{"site": "La", "mean": 4.36, "tensor": [[4.63, 0, 0], [0, 4.54, 0.39], [0, 0.04, 3.9]]}, {"site": "P1", "mean": 3.75, "tensor": [[4.25, 0, 0], [0, 3.59, 0.29], [0, -0.57, 3.42]]}, {"site": "P2", "mean": 3.74, "tensor": [[3.67, 0.06, -0.01], [-0.15, 3.96, 0.5], [0.07, -0.28, 3.6]]}, {"site": "O1", "mean": -1.76, "tensor": [[-0.9, 0, 0.07], [0, -1.17, 0], [-0.11, 0, -3.21]]}, {"site": "O2", "mean": -1.71, "tensor": [[-1.21, 0.48, 0.03], [0.52, -2.94, -0.12], [0.07, -0.31, -1.0]]}, {"site": "O3", "mean": -1.77, "tensor": [[-2.28, -1.13, 0.23], [-1.16, -1.99, 0.16], [0.33, 0.28, -1.02]]}, {"site": "O4", "mean": -1.66, "tensor": [[-2.32, -0.76, -0.29], [-0.65, -1.52, -0.16], [-0.37, -0.18, -1.13]]}, {"site": "O5", "mean": -1.78, "tensor": [[-1.85, 0.02, 0.47], [0.01, -0.99, -0.01], [0.39, -0.12, -2.51]]}]}, "measured": ["Measured on La(PO3)3 (amorphous): refractive index 1.6 (at 546.06 nm, melt-quenched glass).", "Measured on La(PO3)3 (amorphous): refractive index 1.6 (at 546.1 nm)."], "structure": {"cell": {"a": 8.678, "b": 11.314, "c": 7.424}, "sites": [["La", "4a", 0.1267, 0, 0], ["P", "4a", 0.7475, 0, 0], ["P", "8c", 0.0075, 0.3262, 0.451], ["O", "4b", 0, 0.3768, 0.25], ["O", "8c", 0.0231, 0.1976, 0.0438], ["O", "8c", 0.1384, 0.3916, 0.96], ["O", "8c", 0.15, 0.3725, 0.5356], ["O", "8c", 0.1563, 0.0194, 0.6658]], "relaxed_in": "r²SCAN", "starting_structure": "a measured one from the Crystallography Open Database"}, "ground_state": {"method": "r²SCAN", "program": "dft", "energy_above_hull_meV_per_atom": 0, "magnetic_order": "none"}, "notes_on_the_results": {"notes": ["The remaining notes are on the crystal's structure and ground state.", "Learned potentials relaxed some other structures of this formula and put them higher, and DFT didn't calculate them, so one may still be lower."]}, "run_times": {"this_property": ["HSE06 single point (26 atoms, 8 k-points): 16 s on 16 vCPUs (AMD EPYC).", "HSE06 DFPT permittivity and Born charges with their ground state (26 atoms, 8 k-points): 4.6 min on 16 vCPUs (AMD EPYC).", "Together these used 78 vCPU-minutes."]}}